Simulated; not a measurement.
{"formula": "TaCo2B2", "space_group": "Cmc2_1", "property": "Bader charges", "method": {"name": "r²SCAN, with Bader's analysis of the density", "program": "our DFT code", "known_error": "In our tests on over 100 crystals, our DFT code's and VASP's mean charges of an element differed by 0.01 e in the median, and by about 0.3 e at most, in perchlorates, where our DFT code's match a calculation with all the electrons."}, "notes": ["Sites are numbered by element in the order of the structure's list, and are given only where an element's atoms differ by 0.05 e or more.", "A Bader charge is not an oxidation state: in a salt it's usually smaller, and in an alloy it also counts how the atoms share the space.", "Our own script averages the atoms' charges, and gives any maximum of the density on a bond between two like atoms of a non-metal or metalloid to those atoms.", "Electrons between the atoms, as in an electride, count as an atom's unless the density has a maximum there.", "The values leave out spin–orbit coupling.", "The remaining notes are on the crystal's structure and ground state.", "r²SCAN puts the magnetic metals Cr, Fe and Co too low in energy beside many of their compounds, so one that has been made can seem unstable, most of all where that element is among its competing phases."], "caution": "The crystal's structure or ground state is in some doubt; see the notes after the results.", "structure": {"cell": {"a": 3.192, "b": 9.493, "c": 6.292}, "sites": [["Ta", "4a", 0, 0.0855, 0], ["Co", "4a", 0, 0.1926, 0.3866], ["Co", "4a", 0, 0.3847, 0.1468], ["B", "4a", 0, 0.2548, 0.6958], ["B", "4a", 0, 0.4326, 0.8133]], "relaxed_in": "r²SCAN", "starting_structure": "a calculated one from the Alexandria database"}, "values": {"mean_charges_e": {"Ta": 1.67, "Co": -0.2, "B": -0.64}, "charges_of_unlike_sites_e": {"B1": -0.61, "B2": -0.66}, "mean_basin_volumes_Å3": {"Ta": 11.7, "Co": 10.0, "B": 8.0}}, "ground_state": {"method": "r²SCAN", "program": "our DFT code", "energy_above_hull_meV_per_atom": 44, "magnetic_order": "antiferromagnetic", "kind_of_order_is_decided_in_this_method": false}, "notes_on_the_results": {"notes": ["The remaining notes are on the crystal's structure and ground state.", "Another structure of this formula, one from OQMD in space group I4/mmm, lies 40 meV per atom below the crystal.", "The magnetic order is undecided, since the lowest states are too close to rank with confidence. DFT often gives a metal weak moments that the real one lacks, so this one's may not be real."]}, "run_times": {"this_property": ["Our DFT code, r²SCAN single point with Bader charges (20 atoms, 480 k-points, spin-polarised): 5.2 min on 16 vCPUs (Intel Xeon)."]}}